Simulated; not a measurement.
{"formula": "BaSr2Ge", "space_group": "Cmcm", "property": "Bader charges", "method": {"name": "r²SCAN, with Bader's analysis of the density", "program": "our DFT code", "known_error": "In our tests on over 100 crystals, our DFT code's and VASP's mean charges of an element differed by 0.01 e in the median, and by about 0.3 e at most, in perchlorates, where our DFT code's match a calculation with all the electrons."}, "notes": ["A Bader charge is not an oxidation state: in a salt it's usually smaller, and in an alloy it also counts how the atoms share the space.", "Our own script averages the atoms' charges, and gives any maximum of the density on a bond between two like atoms of a non-metal or metalloid to those atoms.", "Electrons between the atoms, as in an electride, count as an atom's unless the density has a maximum there."], "caution": "Some of these results are doubtful; see the notes after them.", "values": {"mean_charges_e": {"Ba": 0.89, "Sr": null, "Ge": -2.47}, "mean_basin_volumes_Å3": {"Ba": 42.1, "Sr": 31.7, "Ge": 56.1}, "electrons_outside_the_atoms_per_formula_unit": null}, "structure": {"cell": {"a": 4.781, "b": 14.61, "c": 9.833}, "sites": [["Ba", "4c", 0, 0.0738, 0.25], ["Sr", "8f", 0, 0.3432, 0.0648], ["Ge", "4c", 0, 0.7496, 0.25]], "relaxed_in": "r²SCAN", "starting_structure": "a calculated one from the Alexandria database"}, "ground_state": {"method": "r²SCAN", "program": "our DFT code", "energy_above_hull_meV_per_atom": 89, "magnetic_order": "none", "kind_of_order_is_decided_in_this_method": false}, "notes_on_the_results": {"notes": ["The density has maxima away from the nuclei, whose 0.41 electrons per formula unit belong to no atom.", "Some are so faint that a small change of the density could remove them. Sr has +0.99 e with them and about +0.79 without, so its charge is not settled.", "The basins leave out 6% of the cell, where the density is under 0.001 electrons per bohr³ or belongs to no atom.", "The remaining notes are on the crystal's structure and ground state.", "A rougher run with a net moment of 1 μB held in the primitive cell lay 9.8 meV per atom lower, so a state with moments probably lies lower."]}, "run_times": {"this_property": ["Our DFT code, r²SCAN single point with Bader charges (8 atoms, 288 k-points): 30 s on 4 vCPUs (AMD EPYC)."]}}